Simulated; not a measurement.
{"what": "the N 1s XPS line, atom by atom", "series": ["the N 1s line in this stack, by the atom's bonds and depth, with typical atoms of the commonest and the most unlike bondings"], "stack": "amorphous HfO₂ between TiN(111) electrodes with 5.2 more O per nm²", "model": "The clean cell has 276 atoms and an area of 116 Å², with sides of 10.8 and 10.8 Å. It repeats the electrode and the oxide with no vacuum, so it's a shorted capacitor with two interfaces, whose outer planes of metal are 18.9 Å apart. The electrode is 7 atomic planes of rock-salt TiN(111), ending in Ti. It has r²SCAN's lattice. The oxide has 6 O atoms beyond its formula for each interface. So thin a glass lies partly in layers along the electrodes. The Ti-ended electrode has taken more than the further oxygen, and has left three or four neutral O vacancies through the film, so this oxide is reduced, and most of its inner sites lie near one. The learned potential PET-MAD melted the oxide and cooled it over 19 ps to its bulk's density, with springs that kept the electrode whole and the layers from mixing. r²SCAN took one such stack, tried 56 local disturbances on it (none of the last round lowered it by over 0.06 eV), and relaxed its atoms and period. It is one model, and a real interface has many structures. A barrier comes from a straight line through the oxide's inner potentials, extended towards the metal, though in a glass they can bend. ", "method": "XPS binding energies by ΔSCF in VASP 6.6.1, with plane waves to 420 eV and PAW potentials, in the meta-GGA r²SCAN, the meta-GGA LAK and the GGA PBEsol, each self-consistent. A binding energy is the total energy with one core electron taken from one atom, less the ground state's, with the atoms held. The valence electrons relax about the hole. The hole is spherical and has no spin, and the other core electrons are frozen, so there are no multiplets, spin–orbit splittings, satellites or widths. The structures were relaxed beforehand in our DFT code's r²SCAN. The runs have the one k-point (¼, ¼, 0), 0.2 eV of Gaussian smearing and no spin. The electron goes to the Fermi level, so the cell stays neutral. The hole's periodic images are removed by this study's own model of a Gaussian charge between grounded plates, with the oxide's calculated optical permittivity. The metal's electrons screen the hole, partly on its own atom, whose gain is counted in the bands within about 1 eV of the Fermi level. Holes are made only in the metal and within about 5.5 Å of it, since in so small a cell a further one and its images can pull the oxide's conduction band down to the Fermi level. The PAW files are Hf_sv_GW, N, O and Ti_sv. Where mixing didn't settle, a run went on by direct minimisation, and any error from FEXCP is that first try's.", "known_errors": "Against measurements, this study's HSE06 values (r²SCAN's at metals) were off on average by 0.32 eV (28.4%) in 55 shifts of atoms at interfaces or defects (with the right sign in 50 of the 51 of 0.3 eV or more), 0.33 eV (12.1%) in 16 shifts between layers (with the right sign in 16 of the 16 of 0.3 eV or more) and 0.42 eV (42% of a typical shift of 1 eV) in 38 lines counted from another element's or from a metal's Fermi level. Our marks are 25% with nine right signs in ten for each of the first two groups, and 0.5 eV for the third. By those, the first misses. Without GeO₂'s values, whose miss led us to change Ge's PAW file, the first group was 0.29 eV (26.6%) off, and the first misses. 49 more measured values have no calculated one. A measured peak's assignment to a bonding is itself often inferred, and some were measured on another shell, as Ga's and Ge's 3d. As a test of the frozen core, HSE06's shifts between gas molecules were set against all-electron ΔSCF in PySCF: N 1s was, on average over 5 shifts, 0.07 eV (2%) off. The oxide's binding energies include this model's interface dipole, and are probably too high: against 18 measurements, such stacks' barriers for electrons in our DFT code's HSE06 were 0.8 eV off on average (25%) with oxidised interfaces and 1.3 eV (42%) with stoichiometric ones, mostly too low. In r²SCAN, in two stacks on Ru, a 4 × 4 mesh of k-points lowered the metal's line by 0.12 to 0.13 eV, which can be most of a metal atom's shift, and six of the oxide's by up to 0.06 eV (6% of a shift of 1 eV). In four stacks, twice the area moved eight of the oxide's lines by −0.07 to +0.12 eV. It raised most those whose hole draws part of an electron into the oxide, as happens where the barrier is low. ", "conventions": "A shift is positive where the binding energy is higher, and counts from a layer's mean line in the clean stack: N 1s from that of the electrode. A mean line is that of the layer's regular inner atoms, with their mean initial state and the mean screening of up to three of them. In the oxide they are those 3 to 5.5 Å from the metal, which screens them more than it would a thick film, and so unevenly that this zero is uncertain by a few tenths of an eV. A shift's initial-state part is that of the core's Kohn–Sham level in the ground state, and its final-state part is the rest, which comes from how the hole is screened. Each binding energy is calculated as a difference from the same line in a gas, and put on an absolute scale by the measured N 1s at 405.56 eV in NH₃ (as given in Huang, J. Chem. Theory Comput., 20, 7990, 2024). A shift uses no measured value. Bader charges are our DFT code's, in r²SCAN, without the hole. Atoms keep their numbers in the clean stack. A depth counts from the plane that divides two layers, which an interface's own atoms can lie on either side of.", "mean_lines": [{"line": "N 1s", "layer": "electrode", "inner_atoms": 15, "of_which_a_hole_counts_in_the_mean": 1, "shift_eV": "the zero", "N 1s binding energy from the Fermi level, eV": {"r²SCAN": 397.06, "LAK": 396.99, "PBEsol": 397.32}, "standard_deviation_of_their_initial_state_shifts_in_PBEsol_eV": 0.02}], "atoms_with_a_hole": [{"atom": "N60", "place": "3.6 Å into the electrode from the electrode's outer plane at interface 1", "bonds_angstrom": {"Ti72": 2.116, "Ti32": 2.124, "Ti43": 2.146, "Ti75": 2.146, "Ti44": 2.149, "Ti61": 2.162}, "bader_charge": -1.81, "N 1s shift, eV": {"r²SCAN": 0.0, "LAK": 0.0, "PBEsol": 0.0}, "parts_of_PBEsol's_shift_eV": {"initial_state": 0.0, "final_state": 0.0}, "N 1s binding energy from the Fermi level, eV": {"r²SCAN": 397.06, "LAK": 396.99, "PBEsol": 397.32}}, {"atom": "N18", "place": "1.1 Å into the electrode from the electrode's outer plane at interface 2", "bonds_angstrom": {"Ti2": 2.031, "Ti3": 2.041, "Ti35": 2.061, "Ti34": 2.088, "Ti6": 2.106, "Ti31": 2.142}, "bader_charge": -1.89, "N 1s shift, eV": {"r²SCAN": 0.63, "LAK": 0.65, "PBEsol": 0.58}, "parts_of_PBEsol's_shift_eV": {"initial_state": 0.43, "final_state": 0.15}, "N 1s binding energy from the Fermi level, eV": {"r²SCAN": 397.7, "LAK": 397.64, "PBEsol": 397.9}}], "agreement_of_the_functionals_on_those_shifts": {"margin": 0.1, "all methods": {"on_each_atom's_sign": {"agree": 1, "disagree": 0, "too_close_to_tell": 1}, "on_each_pair's_order": {"agree": 1, "disagree": 0}}, "LAK against r²SCAN": {"on_each_atom's_sign": {"agree": 1, "disagree": 0, "too_close_to_tell": 1}, "on_each_pair's_order": {"agree": 1, "disagree": 0}, "mean_difference": 0.01, "mean_absolute_difference_as_percent_of_the_mean_size": 3.2, "mean_absolute_difference_in_changes_between_atoms_as_percent_of_their_mean_size": 3.2}, "PBEsol against r²SCAN": {"on_each_atom's_sign": {"agree": 1, "disagree": 0, "too_close_to_tell": 1}, "on_each_pair's_order": {"agree": 1, "disagree": 0}, "mean_difference": -0.025, "mean_absolute_difference_as_percent_of_the_mean_size": 7.9, "mean_absolute_difference_in_changes_between_atoms_as_percent_of_their_mean_size": 7.9}}, "PBEsol's initial-state shifts of all the N atoms, with no hole": [{"layer": "electrode", "bonded_to": "six Ti", "atoms": 45, "mean_eV": 0.29, "range_eV": [-0.03, 0.55]}], "median minutes for one hole on 32 CPUs, with each functional starting from the last one's orbitals": {"PBEsol": 15.4, "r²SCAN": 10.7, "LAK": 11.6}, "run_times": ["single points of the ground state in VASP, in PBEsol, then r²SCAN, then LAK (276 atoms): 2,562 s on 32 vCPUs (AMD EPYC).", "single points with a core hole in VASP, in PBEsol, then r²SCAN, then LAK, 2 runs (276 atoms): 1,933 to 2,595 s each on 32 vCPUs (AMD EPYC)."]}